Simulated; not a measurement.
{"formula": "C21H14IN", "space_group": "P-1", "property": "Bader charges", "method": {"name": "r²SCAN+rVV10, with Bader's analysis of the density", "program": "our DFT code", "known_error": "In our tests on over 100 crystals, our DFT code's and VASP's mean charges of an element differed by 0.01 e in the median, and by about 0.3 e at most, in perchlorates, where our DFT code's match a calculation with all the electrons."}, "notes": ["Sites are numbered by element in the order of the structure's list, and are given only where an element's atoms differ by 0.05 e or more.", "A Bader charge is not an oxidation state: in a salt it's usually smaller, and in an alloy it also counts how the atoms share the space.", "Our own script averages the atoms' charges, and gives any maximum of the density on a bond between two like atoms of a non-metal or metalloid to those atoms.", "The values leave out spin–orbit coupling.", "The remaining notes are on the crystal's structure and ground state.", "In a crystal of molecules, the gap in r²SCAN+rVV10 was typically 35 to 45% narrower than by G₀W₀ in our tests."], "values": {"mean_charges_e": {"C": 0.01, "H": 0.07, "N": -1.29, "I": 0.13}, "charges_of_unlike_sites_e": {"C1": 0.08, "C2": 0.91, "C3": 0.01, "C4": -0.04, "C5": -0.02, "C6": -0.02, "C7": -0.01, "C8": -0.05, "C9": -0.05, "C10": -0.03, "C11": -0.03, "C12": -0.04, "C13": -0.05, "C14": -0.03, "C15": -0.04, "C16": 0.0, "C17": -0.05, "C18": 0.01, "C19": -0.27, "C20": -0.05, "C21": -0.04}, "mean_basin_volumes_Å3": {"C": 10.8, "H": 6.4, "N": 22.2, "I": 46.3}}, "structure": {"cell": {"a": 9.448, "b": 9.575, "c": 9.888, "alpha": 63.33, "beta": 83.86, "gamma": 80.84}, "sites": [["C", "2i", 0.0313, 0.4804, 0.2198], ["C", "2i", 0.0468, 0.3355, 0.2083], ["C", "2i", 0.0902, 0.4791, 0.7096], ["C", "2i", 0.1074, 0.184, 0.8443], ["C", "2i", 0.1259, 0.3225, 0.7124], ["C", "2i", 0.1425, 0.0387, 0.8426], ["C", "2i", 0.1557, 0.5695, 0.151], ["C", "2i", 0.153, 0.7496, 0.5315], ["C", "2i", 0.1845, 0.3105, 0.5813], ["C", "2i", 0.1973, 0.0282, 0.7105], ["C", "2i", 0.1954, 0.5915, 0.629], ["C", "2i", 0.2099, 0.654, 0.2143], ["C", "2i", 0.2193, 0.1646, 0.58], ["C", "2i", 0.2278, 0.5622, 0.0228], ["C", "2i", 0.2544, 0.8522, 0.4561], ["C", "2i", 0.3318, 0.7283, 0.1518], ["C", "2i", 0.3425, 0.5387, 0.6475], ["C", "2i", 0.3486, 0.6373, 0.9582], ["C", "2i", 0.4002, 0.72, 0.0234], ["C", "2i", 0.3998, 0.7997, 0.4793], ["C", "2i", 0.4433, 0.6425, 0.5753], ["H", "2i", 0.0403, 0.7917, 0.5107], ["H", "2i", 0.0687, 0.1911, 0.9485], ["H", "2i", 0.1287, 0.9322, 0.9452], ["H", "2i", 0.1568, 0.6635, 0.313], ["H", "2i", 0.201, 0.4168, 0.4794], ["H", "2i", 0.1894, 0.4962, 0.9724], ["H", "2i", 0.2229, 0.914, 0.7101], ["H", "2i", 0.2184, 0.973, 0.378], ["H", "2i", 0.2626, 0.1581, 0.4765], ["H", "2i", 0.372, 0.7923, 0.2032], ["H", "2i", 0.377, 0.416, 0.721], ["H", "2i", 0.4018, 0.6306, 0.8584], ["H", "2i", 0.4437, 0.4001, 0.4065], ["H", "2i", 0.479, 0.8799, 0.4205], ["N", "2i", 0.0671, 0.2212, 0.192], ["I", "2i", 0.4144, 0.172, 0.0737]], "relaxed_in": "r²SCAN+rVV10", "starting_structure": "a measured one from the Crystallography Open Database"}, "ground_state": {"method": "r²SCAN+rVV10", "program": "our DFT code", "energy_above_hull_meV_per_atom": 247, "magnetic_order": "none"}, "notes_on_the_results": {"notes": ["The basins leave out 2% of the cell, where the density is under 0.001 electrons per bohr³.", "The remaining notes are on the crystal's structure and ground state.", "Its volume ends 7% smaller than in the measured structure from which it began. The calculation leaves out thermal and zero-point expansion."]}, "run_times": {"this_property": ["Our DFT code, r²SCAN+rVV10 single point with Bader charges (74 atoms, 60 k-points): 67 s on 16 vCPUs (Intel Xeon)."]}}